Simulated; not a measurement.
{"formula": "CsRb2CuCl5", "space_group": "I422", "property": "a calculation that gave no result", "of": {"calculation": "magnetocrystalline anisotropy", "settings": {"functional": "r2SCAN", "self-consistent": false}}, "method": {"name": "magnetocrystalline anisotropy, for the crystal as relaxed in r²SCAN+U+rVV10 (U = 3 eV on Cu)", "program": "dft"}, "notes": ["The remaining notes are on the crystal's structure and ground state.", "In our tests on five chlorides and bromides, the gap in r²SCAN with a U was up to 1.5 eV too narrow.", "r²SCAN+U+rVV10 can choose the wrong magnetic order, or give one to a crystal that really has none.", "With a U, an order of the d orbitals can distort a crystal far more than it really does."], "caution": "The crystal's structure or ground state is in some doubt; see the notes after the results.", "structure": {"cell": {"a": 8.745, "c": 14.343}, "sites": [["Cs", "2a", 0, 0, 0], ["Cs", "2b", 0, 0, 0.5], ["Rb", "8j", 0.1647, 0.6647, 0.25], ["Cu", "4c", 0, 0.5, 0], ["Cl", "4e", 0, 0, 0.2595], ["Cl", "16k", 0.1241, 0.3481, 0.1006]], "relaxed_in": "r²SCAN+U+rVV10 (U = 3 eV on Cu)", "starting_structure": "a calculated one from the Alexandria database"}, "ground_state": {"method": "r²SCAN+U+rVV10", "program": "dft", "energy_above_hull_meV_per_atom": 10, "magnetic_order": "ferromagnetic", "kind_of_order_is_decided_in_this_method": false}, "notes_on_the_results": {"notes": ["The anisotropy is not settled, since the spins' response to spin–orbit coupling could not be solved in second variation. Self-consistent runs, which don't need that response, weren't made.", "The remaining notes are on the crystal's structure and ground state.", "The crystal's relaxation began in space group I4/mcm with 18 atoms in the primitive cell, and didn't keep that symmetry.", "The magnetic order is undecided, since the lowest states are too close to rank with confidence."]}, "run_times": {"this_calculation": ["r²SCAN single point with force-theorem magnetic anisotropy, stopped by an error (18 atoms, 3×3×3 k-mesh, spin-polarised): 1.8 min on 16 vCPUs (Intel Xeon).", "r²SCAN single point (18 atoms, 3×3×3 k-mesh, spin-polarised): 77 s on 4 vCPUs (Intel Xeon).", "pymatgen, Ewald sums of magnetic dipoles: 2 s on 4 vCPUs (AMD EPYC).", "Together these used 35 vCPU-minutes."]}}